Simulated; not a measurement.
{"formula": "Sr5GaSi2", "space_group": "I4/mcm", "property": "magnetic ground state among collinear orders", "method": {"name": "r²SCAN", "program": "dft", "known_error": "On metals with no moment on V to Ni or in an f shell in our tests, it told rightly whether a magnet has a net moment or is an antiferromagnet in 4 of 7, gave moments to 7 of 18 that have no magnetic order, and made weak magnets' moments several times too large. Its competing phases and elements may have used any of our builds. Put on one zero, their energies agreed within 0.13 meV per atom in nine of ten, but about one magnetic run in fifty ended in another state."}, "notes": ["The moments are spins alone, and a site's is that within a sphere whose radius is about 0.4 of its atom's shortest bond."], "caution": "Some of these results are doubtful; see the notes after them.", "values": {"magnetic_order": "antiferromagnetic", "kind_of_order_is_decided_in_this_method": false, "net_moment_μB_per_formula_unit": 0.0, "site_moments_μB": {"Ga": [0.44, -0.44]}, "list_of_orders": [{"order": "the ground state's order (spins opposed in none of the Ga–Ga pairs at 5.77 Å and all at 8.09 Å)", "energy_meV_per_magnetic_atom": -0.8}, {"order": "parallel spins", "energy_meV_per_magnetic_atom": 0}, {"order": "spins opposed in 1/4 of the Ga–Ga pairs at 5.77 Å and none at 8.09 Å", "energy_meV_per_magnetic_atom": 47}, {"order": "spins opposed in half of the Ga–Ga pairs at 5.77 Å and half at 8.09 Å (0.3 μB on Ga)", "energy_meV_per_magnetic_atom": 66}]}, "structure": {"cell": {"a": 8.155, "c": 16.178}, "sites": [["Sr", "4c", 0, 0, 0], ["Sr", "16l", 0.1781, 0.6781, 0.1377], ["Ga", "4a", 0, 0, 0.25], ["Si", "8h", 0.3936, 0.8936, 0]], "relaxed_in": "r²SCAN", "starting_structure": "a calculated one from the Alexandria database"}, "ground_state": {"method": "r²SCAN", "program": "dft", "energy_above_hull_meV_per_atom": 25}, "notes_on_the_results": {"notes": ["By their coarse meshes of k-points, the list's energies can be several meV off.", "The magnetic order is undecided, since the lowest states are too close to rank with confidence. One of them has a net moment of 0.9 μB per formula unit, and the values are for another. Spins are parallel out to 5.77 Å, and opposed in all of the Ga–Ga pairs at 8.09 Å and in none at 8.15 Å. The spins form alternating (001) layers, 8.1 Å apart. DFT often gives a metal weak moments that the real one lacks, so this one's may not be real.", "This is the lowest state found from nine collinear starts. The list's distances and energies, per Ga, are from rougher runs with fewer k-points, on the structure relaxed from parallel spins. With the full k-points, and relaxed only where that promised a gain, this state lies 1.5 meV per Ga below parallel spins. Relaxing this order promised next to no gain, so its structure is the one to which the parallel start relaxed. The list leaves out further states, from +86 up."]}}